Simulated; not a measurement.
{"formula": "CaHgGe", "space_group": "P6_3mc", "property": "relaxed structure and formation energy", "method": {"name": "r²SCAN", "program": "our DFT code", "known_error": "On alloys and other crystals with few anions or none in our tests, it missed measured formation enthalpies by 0.05 eV per atom and volumes by 1.5% on average. Its competing phases and elements may have used any of our builds. Put on one zero, their energies agreed within 0.13 meV per atom in nine of ten, but about one magnetic run in fifty ended in another state."}, "notes": ["A learned potential took the relaxation's first steps, and DFT finished it. No distortion of lower symmetry was looked for, except any that an order of spins or orbitals brings, so the crystal may be unstable against one.", "The values with spin–orbit coupling rest on a further run, with no atom moved. All the others leave it out. In our tests on six compounds, our DFT code and VASP differed by 0.01 eV per atom on average in the coupling's effect on the formation energy.", "The hull is built from a list of measured and predicted phases of these elements, in the same method. Most of those were relaxed by a learned potential and then loosely by DFT, which in a few left the potential's cell as it was.", "The states at the Fermi level are averaged over about 0.1 eV."], "caution": "Some of these results are doubtful; see the notes after them.", "structure": {"cell": {"a": 4.593, "c": 7.637}, "sites": [["Ca", "2a", 0, 0, 0], ["Hg", "2b", "1/3", "2/3", 0.2147], ["Ge", "2b", "1/3", "2/3", 0.8021]], "relaxed_in": "r²SCAN", "before_relaxation": {"source": "a calculated one, made by putting other elements into a structure from the Materials Project or the Crystallography Open Database and relaxing it with the learned potential PET-OMat", "space_group": "P6_3mc", "cell": {"a": 4.672, "c": 7.598}, "sites": [["Ca", "2a", 0, 0, 0], ["Hg", "2b", "1/3", "2/3", 0.2127], ["Ge", "2b", "1/3", "2/3", 0.8031]]}}, "values": {"formation_energy_eV_per_atom": -0.55, "energy_above_hull_meV_per_atom": 0, "cohesive_energy_eV_per_atom": 2.69, "band_gap_eV": 0.0, "states_at_fermi_level_per_eV_per_atom": 0.04, "unenhanced_sommerfeld_coefficient_mJ_per_K2_per_mol_of_atoms": 0.08, "density_g_per_cm3": 7.46, "volume_Å3_per_atom": 23.25, "magnetic_order": "none", "formation_energy_with_spin_orbit_eV_per_atom": -0.59, "band_gap_with_spin_orbit_eV": 0.0, "states_at_fermi_level_with_spin_orbit_per_eV_per_atom": 0.04, "dimensions_of_bonding": 3, "is_polar": true, "nearest_neighbours_Å": {"Hg–Ge": 2.73, "Ca–Ge": 3.05}, "neighbours": {"Ca": "6 Ge (3 at 3.05 and 3 at 3.51 Å) and 6 Hg (3 at 3.12 and 3 at 3.43 Å)", "Hg": "4 Ge (3 at 2.73 and 1 at 3.15 Å) and 6 Ca (3 at 3.12 and 3 at 3.43 Å)", "Ge": "4 Hg (3 at 2.73 and 1 at 3.15 Å) and 6 Ca (3 at 3.05 and 3 at 3.51 Å)"}, "shortest_distances_of_other_pairs_Å": {"Ca–Ca": 3.82}, "lowest_mixture_of_other_formulas": [{"formula": "CaHg3", "space_group": "P6_3/mmc", "share_of_atoms": 0.444, "formation_energy_eV_per_atom": -0.435, "structure_is_from": "the Materials Project"}, {"formula": "CaGe2", "space_group": "R-3m", "share_of_atoms": 0.333, "formation_energy_eV_per_atom": -0.56, "structure_is_from": "the Materials Project"}, {"formula": "CaGe", "space_group": "Cmcm", "share_of_atoms": 0.222, "formation_energy_eV_per_atom": -0.757, "structure_is_from": "the Materials Project"}], "energy_above_that_mixture_meV_per_atom": -2}, "notes_on_the_results": {"notes": ["The formation energy is relative to fcc Ca, solid Hg and diamond Ge.", "Learned potentials relaxed some other structures of this formula and put them higher, and DFT didn't calculate them, so one may still be lower. The nearest are in space groups P6_3/mmc and P-62m, and are estimated to lie about 35 and 35 meV per atom higher.", "The relaxed crystal is itself among the listed phases, one built by analogy with a form of CaHgSn.", "No lower state came from starting with parallel spins.", "It has no gap, as the valence and conduction bands overlap, by at least 0.56 eV.", "With spin–orbit coupling it has no gap, as the valence and conduction bands overlap by at least 0.27 eV. Without it there is none, as they overlap by at least 0.56 eV. The two overlaps come from different k-points, so a change in them needn't all be the coupling's."]}, "run_times": {"relaxation_and_ground_state": ["The learned potential PET-MAD, first guess at the structure, which DFT may not use (6 atoms): 14 s on 4 vCPUs (AMD EPYC).", "Our DFT code, r²SCAN single point, 5 runs (6 atoms): from 11 s (320 k-points, light settings) to 21 s (320 k-points, spin-polarised, light settings) on 4 vCPUs (Intel Xeon), summing to 81 s.", "Our DFT code, r²SCAN relaxation (6 atoms, 320 k-points, 5 steps): 28 s on 4 vCPUs (Intel Xeon).", "Our DFT code, r²SCAN single point with band energies, 3 runs (6 atoms, 405 k-points): from 12 s (bands at 14 k-points) to 57 s (bands at 138 k-points) on 4 vCPUs (Intel Xeon), summing to 84 s.", "Our DFT code, r²SCAN single point with band energies (6 atoms, 405 k-points, bands at 425 k-points): 17 s on 16 vCPUs (Intel Xeon).", "Our DFT code, r²SCAN single point with density of states (6 atoms, 196 k-points, 1,568-point k-mesh for the density of states): 32 s on 4 vCPUs (Intel Xeon).", "Our DFT code, r²SCAN+SOC single point with density of states (6 atoms, 196 k-points, 1,568-point k-mesh for the density of states): 29 s on 16 vCPUs (Intel Xeon).", "Our DFT code, r²SCAN+SOC single point with band energies (6 atoms, 196 k-points, bands at 10 k-points): 26 s on 4 vCPUs (Intel Xeon).", "Together these used 30 vCPU-minutes."]}}